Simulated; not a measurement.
{"material": "amorphous C₈₂Si₁₈ at 2.931 g/cm³", "nominal_atomic_percent": {"C": 82.0, "Si": 18.0}, "how_its_cells_were_made": "Learned potentials (NEPs) cooled 6 melts of about 100 atoms (starting temperature 4500 to 4700 K) at 41 to 160 K/ps, at the stated density. Of several coolings of each, the amorphous one of lowest energy was annealed by the learned potential PET-MAD. The amorphous ones were 4 from NEP89. VASP, in r²SCAN+rVV10 without spin, then relaxed each glass's atoms at 0 K. Springs hindered gas molecules from forming while it was hot. The density is an input. So fast a quench leaves far more dangling bonds than a real film has, and the composition may really crystallise or unmix.", "cell": "Number 3 of 4. One cell's values scatter about the glass's.", "atoms_in_the_cell": {"C": 82, "Si": 18}, "structure": {"method": "A learned potential's quench, last relaxed in r²SCAN+rVV10 by our DFT code.", "cubic_cell_side_angstrom": 9.452, "positions_angstrom": {"C": [[1.78, 4.74, 0.87], [2.69, 5.68, 7.57], [3.66, 1.5, 0.33], [0.61, 2.28, 0.16], [4.89, 0.78, 7.58], [1.89, 0.83, 6.96], [7.79, 8.98, 8.34], [4.24, 3.41, 6.59], [4.11, 5.13, 2.8], [7.08, 7.43, 0.87], [0.01, 3.75, 7.48], [5.89, 7.23, 8.36], [7.3, 2.6, 2.44], [2.89, 5.67, 3.42], [6.92, 5.42, 2.97], [6.36, 0.63, 1.38], [6.73, 7.73, 2.16], [6.93, 4.98, 1.53], [4.74, 8.87, 6.89], [5.09, 3.25, 1.81], [5.6, 4.56, 8.97], [9.21, 3.44, 8.96], [0.23, 4.62, 0.52], [5.62, 9.38, 3.49], [8.94, 6.02, 0.2], [8.96, 8.42, 6.24], [2.62, 5.57, 4.98], [5.65, 3.62, 6.14], [4.62, 6.51, 6.36], [9.05, 8.13, 7.75], [6.64, 4.42, 3.98], [6.59, 6.77, 3.22], [8.11, 0.08, 5.98], [9.12, 6.59, 8.18], [7.31, 0.32, 7.13], [3.9, 6.79, 1.14], [4.58, 5.63, 1.66], [5.23, 1.28, 3.33], [2.25, 3.23, 2.95], [7.38, 6.03, 0.47], [8.2, 4.11, 6.62], [5.6, 9.4, 0.26], [7.74, 3.33, 9.37], [7.91, 0.89, 4.77], [7.14, 2.04, 4.88], [4.35, 3.74, 2.86], [1.98, 9.01, 3.15], [6.58, 8.29, 9.15], [0.22, 2.44, 1.72], [3.33, 6.11, 6.26], [4.11, 1.65, 4.0], [6.45, 5.88, 8.63], [6.89, 3.49, 7.06], [3.49, 2.97, 3.77], [4.72, 0.87, 9.02], [5.06, 7.54, 7.33], [5.9, 7.14, 4.39], [7.69, 3.7, 1.41], [7.24, 3.09, 3.86], [5.89, 1.96, 2.15], [5.49, 4.57, 1.05], [6.36, 9.03, 2.42], [5.59, 6.11, 5.35], [5.9, 4.74, 5.12], [4.56, 9.08, 5.5], [6.22, 1.16, 7.01], [6.68, 3.55, 8.53], [9.12, 3.91, 1.74], [8.41, 1.59, 2.18], [8.41, 0.49, 9.38], [1.47, 2.11, 2.56], [7.77, 0.87, 1.05], [5.31, 8.43, 4.49], [3.25, 0.68, 1.42], [2.35, 8.16, 9.09], [6.42, 2.31, 6.11], [0.25, 0.96, 9.15], [1.91, 4.64, 2.64], [3.79, 0.81, 5.11], [8.71, 0.78, 3.52], [2.24, 0.76, 2.33], [0.5, 8.08, 5.22]], "Si": [[2.88, 3.76, 5.42], [0.84, 6.22, 5.18], [3.82, 4.27, 8.1], [0.12, 5.17, 3.12], [2.46, 2.98, 0.02], [0.63, 1.82, 4.31], [1.95, 0.05, 5.12], [1.2, 9.18, 8.24], [1.1, 2.47, 6.51], [0.16, 8.62, 3.4], [0.2, 7.07, 1.71], [7.69, 5.97, 7.03], [2.55, 6.39, 9.35], [3.55, 1.64, 6.73], [3.84, 8.55, 0.63], [0.85, 5.46, 7.32], [2.44, 7.27, 2.42], [8.75, 3.78, 4.82]]}}, "density": {"method": "It's an input.", "g_per_cm3": 2.93}, "pressure": {"method": "The static pressure at that density, in r²SCAN+rVV10 by our DFT code.", "known_error": "It was within 1.5 GPa of VASP's in 19 films. It depends on the quench, and isn't a prediction of a deposited film's stress.", "gpa": 4.7}, "thermal_conductivity": {"method": "Calculated by the harmonic theory of Allen and Feldman, in r²SCAN+rVV10 without spin, by our plane-wave PAW DFT code. That relaxed the cell's atoms again at its volume, to 0.003 eV/Å, and found its force constants by perturbation theory, at 500 eV and the k-point (¼, ¼, ¼). They were interpolated to 4×4×4 wavevectors. The long-ranged forces of the Born charges are left out in this cell, where the filled and empty levels at that k-point, which may be a defect's, lie within 0.5 eV, and the levels there are smeared by 0.05 eV. A mode's diffusivity sums its couplings to the others by the heat flux, and we gave that sum's delta function a Gaussian's standard deviation of 2.4 meV, which is four spacings of the lower half of the modes. The modes have Bose–Einstein statistics, and the structure is frozen at every temperature. Anharmonicity, the long free paths of sound waves, any electrons' heat and a film's interfaces are left out.", "known_error": "It failed its check, and can read far too low. For 17 films of silicon nitride, silicon and carbon at room temperature, it gave a median 0.7 of the measured value, and 0.4 to 1.0 for eight in ten. It told them apart no better than one constant does. Hydrogenated silicon came out at a third of the measured value, and a bulk diamond-like carbon at under a tenth. Three carbon films read 0.8 to 1.5 at room temperature, and 0.4 to 0.9 at 100 K.", "cautions": ["Some of these results are doubtful; see the notes after them."], "at_300_k_w_per_m_k": 1.5, "along_x_y_and_z_at_300_k_w_per_m_k": [1.12, 1.75, 1.65], "by_temperature_w_per_m_k": {"100 K": 0.433, "150 K": 0.759, "200 K": 1.05, "250 K": 1.3, "300 K": 1.5, "400 K": 1.79, "500 K": 1.98, "600 K": 2.1}, "notes_on_the_results": {"cautions": ["In this cell, halving or doubling the Gaussian changes the value at 100 K by 24%."]}}, "notes_on_the_results": {"remarks": ["2 of the 6 melts ended with crystallites or stacked layers, and are left out."]}, "run_times": ["r²SCAN+rVV10 relaxation, perturbation theory and Allen–Feldman sums in our DFT code (100 atoms): 290 s on 16 vCPUs (AMD EPYC)."]}